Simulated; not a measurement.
{"formula": "NaBrO4·H2O", "space_group": "C2/c", "property": "spin–orbit splittings at the band edges", "method": {"name": "r²SCAN with spin–orbit coupling", "program": "dft", "known_error": "In our tests on 11 semiconductors with no atom heavier than tellurium, r²SCAN's split-off energies were typically 5% under the measured ones (in Carrier and Wei, arXiv:cond-mat/0403409), while its gaps are usually too narrow, and its spin splittings have had only one test against measurement (Sakano et al., arXiv:1205.3005)."}, "notes": ["The bands, and so the gap, were made self-consistent with spin–orbit coupling, with no atom moved.", "The crystal has an inversion, which with time reversal keeps every level twofold, so no band's spins are split.", "Coordinates of k are in the reciprocal axes of the conventional cell.", "The remaining notes are on the crystal's structure and ground state.", "The gap in r²SCAN is typically 20 to 30% too narrow, by our tests."], "values": {"r²SCAN_gap_without_the_coupling_eV": 4.25, "r²SCAN_gap_with_the_coupling_eV": 4.25, "valence_top_at": "zone-boundary point k = (1, 0, 0)", "conduction_bottom_at": "Γ", "valence_spin_splitting_meV": 0, "valence_spin_splitting_coefficient_α_eV_Å": 0, "conduction_spin_splitting_meV": 0, "conduction_spin_splitting_coefficient_α_eV_Å": 0}, "structure": {"cell": {"a": 15.772, "b": 5.717, "c": 11.109, "beta": 111.29}, "sites": [["Na", "4c", 0.25, 0.25, 0], ["Na", "4e", 0, 0.573, 0.25], ["H", "8f", 0.1033, 0.5069, 0.5227], ["H", "8f", 0.1379, 0.339, 0.4414], ["Br", "8f", 0.1299, 0.0597, 0.2063], ["O", "8f", 0.0646, 0.1613, 0.6438], ["O", "8f", 0.0742, 0.3015, 0.1564], ["O", "8f", 0.1226, 0.5012, 0.4493], ["O", "8f", 0.1613, 0.0491, 0.363], ["O", "8f", 0.2182, 0.0514, 0.1651]], "relaxed_in": "r²SCAN", "starting_structure": "a measured one from the Crystallography Open Database"}, "ground_state": {"method": "r²SCAN", "program": "dft", "energy_above_hull_meV_per_atom": 186, "magnetic_order": "none"}, "notes_on_the_results": {"notes": ["Without the coupling, neither edge is a threefold level that lies clear of the other bands, so no split-off energy is given."]}, "run_times": {"this_property": ["r²SCAN+SOC single point with band energies (36 atoms, 24 k-points, with a search for the band edges over many further k-points): 37 s on 16 vCPUs (AMD EPYC)."]}}